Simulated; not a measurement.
{"formula": "Na2CuCoF6", "space_group": "P2_1/c", "property": "orbital make-up of the electronic states", "method": {"name": "r²SCAN+U (U = 2.3 eV on Co), with Löwdin's projections of the states", "program": "our DFT code", "known_error": "In our tests on eleven compounds of Cr to Ni, VASP's U, which acts on other orbitals than our DFT code's, gave the d states 1 to 9 points more of the valence edge, in one made the lowest empty state another band's, and moved the d states' centre up by up to 0.4 eV and the anion's p down by up to 0.6 in the five where those were compared, while another choice of orbitals often changes a share by 10 to 60% of itself."}, "notes": ["Our DFT code projects the states on free atoms' orbitals, made orthogonal by Löwdin's method, and our own script averages over energy, so counts and shares are approximate.", "A shell's centre is the mean energy of the middle 80% of its filled states, over all its element's atoms, and its marks are the means around their 10% and 90% points. Its count includes its share of the bonds, so a formally empty shell has one too.", "What a shell has below the lowest energy that is counted, as in the 2s bands of N, O and F, is left out, so its count can be short.", "Energies are from the valence-band top, and states are counted down to −12 eV. A shell may have gaps between its marks, so its centre is a mean and needn't be a level. Weight in a distant band can pull a mark far out, and the centre too.", "The U lowers the filled states of the shell that it acts on and raises the empty ones, so these figures depend on its size.", "The shares of the highest filled and the lowest empty state are means over any states that are degenerate with them. Those within 0.3 eV can differ, since a flatter band nearby can outweigh that state.", "The rest of the states lies in shells that aren't named, such as most elements' outer s, or in no orbital, as between the atoms. Most metals' empty p shells aren't projected on, so their neighbours' counts and shares take in part of that weight.", "The remaining notes are on the crystal's structure and ground state.", "r²SCAN+U can choose the wrong magnetic order, or give one to a crystal that really has none."], "caution": "The crystal's structure or ground state is in some doubt; see the notes after the results.", "values": {"filled_shells": {"Cu 3d": {"electrons_per_atom": 9.1, "centre_eV": -2.46, "lower_mark_eV": -5.6, "upper_mark_eV": -0.9}, "Co 3d": {"electrons_per_atom": 7.1, "centre_eV": -2.92, "lower_mark_eV": -6.1, "upper_mark_eV": -0.8}, "F 2p": {"electrons_per_atom": 5.8, "centre_eV": -4.61, "lower_mark_eV": -6.3, "upper_mark_eV": -2.8}}, "shares_within_0.3_eV_of_the_valence_band_top_percent": {"Cu 3d": 65, "F 2p": 27, "Co 3d": 6, "the rest": 2}, "shares_within_0.3_eV_of_the_conduction_band_bottom_percent": {"Cu 3d": 74, "F 2p": 21, "Co 3d": 2, "the rest": 3}, "shares_of_the_highest_filled_state_percent": {"Cu 3d": 57, "F 2p": 32, "Co 3d": 9, "the rest": 2}, "shares_of_the_lowest_empty_state_percent": {"Cu 3d": 75, "F 2p": 18, "Co 3d": 2, "the rest": 5}, "other_spins_edge_below_the_valence_band_top_eV": 0.68, "other_spins_edge_above_the_conduction_band_bottom_eV": 2.44, "top_and_bottom_have_opposite_spins": false}, "structure": {"cell": {"a": 5.4, "b": 5.691, "c": 9.195, "beta": 124.92}, "sites": [["Na", "4e", 0.2748, 0.0668, 0.7564], ["Cu", "2a", 0, 0, 0], ["Co", "2d", 0.5, 0, 0.5], ["F", "4e", 0.1314, 0.0395, 0.2394], ["F", "4e", 0.2671, 0.6858, 0.0641], ["F", "4e", 0.3499, 0.1952, 0.0469]], "relaxed_in": "r²SCAN+U (U = 2.3 eV on Co)", "starting_structure": "a calculated one from the Alexandria database"}, "ground_state": {"method": "r²SCAN+U", "program": "our DFT code", "energy_above_hull_meV_per_atom": 12, "magnetic_order": "ferrimagnetic"}, "notes_on_the_results": {"notes": ["The remaining notes are on the crystal's structure and ground state.", "The electrons with a U may settle in several states, and this is the lowest that a search found in this cell.", "The crystal has moments on Cu, which has no U, and in our tests on such compounds the gap in r²SCAN+U was typically a third of HSE06's."]}, "run_times": {"this_property": ["Our DFT code, r²SCAN+U single point with density of states (20 atoms, 120 k-points, 880-point k-mesh for the density of states, spin-polarised): 2.6 min on 16 vCPUs (Intel Xeon)."]}}